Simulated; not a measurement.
{"formula": "MoCo2", "space_group": "Cmcm", "property": "magnetic moments under pressure", "method": {"name": "r²SCAN, from cells of slightly less and more volume with the shape and atoms relaxed, at 0 K", "program": "dft", "known_error": "In our tests of r²SCAN on three strongly magnetic metals, the net moment's fall with pressure was within 12% of the measured one in two of them, but three times too small in YFe₂, and in 29 crystals whose d ln m/d ln V was 1 or more, another meta-GGA found no magnetic order in half, and typically differed by a factor of two in the rest."}, "notes": ["The remaining notes are on the crystal's structure and ground state.", "r²SCAN puts the magnetic metals Cr, Fe and Co too low in energy beside many of their compounds, so one that has been made can seem unstable, most of all where that element is among its competing phases.", "r²SCAN can give a metal moments that are too large, or that the real one lacks, and can choose the wrong order."], "caution": "The crystal's structure or ground state is in some doubt; see the notes after the results.", "values": {"log_moment_slope_with_log_volume": 2.74, "hydrostatic_bulk_modulus_GPa": 193}, "structure": {"cell": {"a": 2.675, "b": 13.097, "c": 4.199}, "sites": [["Mo", "4c", 0, 0.1089, 0.25], ["Co", "4c", 0, 0.4414, 0.25], ["Co", "4c", 0, 0.7784, 0.25]], "relaxed_in": "r²SCAN", "starting_structure": "a calculated one from the Alexandria database"}, "ground_state": {"method": "r²SCAN", "program": "dft", "energy_above_hull_meV_per_atom": 177, "magnetic_order": "antiferromagnetic"}, "notes_on_the_results": {"notes": ["With 2% less and more volume (steps of 0.02 in ln V), and the shape and atoms relaxed, in the same magnetic order, the pressure changes by +4.01 and −3.72 GPa, which is a bulk modulus of 193 GPa. Each 1% of volume changes a by 0.41%, b by 0.19% and c by 0.40%.", "The integral of the spin density's size, which is 1.06 μB per atom, changes by −5.78% when squeezed and by +5.19% when stretched, so d ln m/d ln V is 2.74.", "The remaining notes are on the crystal's structure and ground state.", "Another structure of this formula, one built by analogy with a form of MoFe₂, in space group P6_3/mmc, lies 111 meV per atom below the crystal.", "In its magnetic order, a distortion strains the crystal by up to 0.8% and shifts atoms by up to 0.02 Å, which is averaged out in the structure that is given."]}, "run_times": {"this_property": ["r²SCAN relaxation in a fixed cell, 9 runs (12 atoms, 630 k-points, spin-polarised): from 40 s (2 steps) to 1.8 min (5 steps) on 16 vCPUs, summing to 9.1 min."]}}